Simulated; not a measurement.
{"formula": "K3SnAs3", "space_group": "Cm", "property": "electric field gradients and quadrupole couplings", "method": {"name": "r²SCAN+rVV10", "program": "dft", "known_error": "In our tests on 74 crystals, 83 quadrupole couplings of various elements lay typically 10% from the measured ones, and within 25% four times in five, though small ones can be far off."}, "notes": ["The gradients are for atoms at rest. Vzz is the tensor's principal value of largest size. A coupling is the size of eQVzz/h, for the isotope's tabulated quadrupole moment Q (Stone, IAEA, INDC(NDS)-0833, 2021). A site's number counts its element's sites in the structure's order.", "Spin–orbit coupling is left out, which can move the gradients at and beside Sn. In our tests it moved some heavy elements' by next to nothing, and Bi's in Bi₂Se₃ by over half."], "values": {"sites": {"K1": {"Vzz_1e21_V_per_m2": -0.81, "asymmetry": 0.01, "isotope": "39K", "quadrupole_coupling_size_MHz": 1.18, "highest_NQR_line_MHz": 0.588}, "K2": {"Vzz_1e21_V_per_m2": -1.46, "asymmetry": 0.54, "isotope": "39K", "quadrupole_coupling_size_MHz": 2.13, "highest_NQR_line_MHz": 1.12}, "K3": {"Vzz_1e21_V_per_m2": -1.41, "asymmetry": 0.65, "isotope": "39K", "quadrupole_coupling_size_MHz": 2.06, "highest_NQR_line_MHz": 1.1}, "Sn": {"Vzz_1e21_V_per_m2": -18.6, "asymmetry": 0.41}, "As1": {"Vzz_1e21_V_per_m2": -21.8, "asymmetry": 0.69, "Vzz_axis": "at 81° to its shortest bond (to As)", "isotope": "75As", "quadrupole_coupling_size_MHz": 164, "highest_NQR_line_MHz": 88.2}, "As2": {"Vzz_1e21_V_per_m2": -35.3, "asymmetry": 0.48, "Vzz_axis": "at 90° to its shortest bond (to As)", "isotope": "75As", "quadrupole_coupling_size_MHz": 266, "highest_NQR_line_MHz": 138}, "As3": {"Vzz_1e21_V_per_m2": -11.8, "asymmetry": 0.3, "Vzz_axis": "at 84° to its shortest bond (to Sn)", "isotope": "75As", "quadrupole_coupling_size_MHz": 88.8, "highest_NQR_line_MHz": 45.0}}}, "structure": {"cell": {"a": 16.722, "b": 3.947, "c": 6.599, "beta": 96.52}, "sites": [["K", "2a", 0, 0, 0], ["K", "2a", 0.2893, 0, 0.7563], ["K", "2a", 0.5808, 0, 0.5071], ["Sn", "2a", 0.3728, 0, 0.2609], ["As", "2a", 0.2075, 0, 0.2534], ["As", "2a", 0.6653, 0, 0.0265], ["As", "2a", 0.9149, 0, 0.5202]], "relaxed_in": "r²SCAN+rVV10", "starting_structure": "a calculated one, made by putting other elements into a structure from the Materials Project or the Crystallography Open Database and relaxing it with the learned potential PET-OMat"}, "ground_state": {"method": "r²SCAN+rVV10", "program": "dft", "energy_above_hull_meV_per_atom": 56, "magnetic_order": "none"}, "notes_on_the_results": {"notes": ["By Löwdin's projections, As1's p orbital along the axis of Vzz holds 1.46 electrons, and the two across it 1.04 each on average; As2's p orbital along the axis of Vzz holds 1.74 electrons, and the two across it 1.06 each on average; As3's p orbital along the axis of Vzz holds 1.62 electrons, and the two across it 1.26 each on average. These counts move charge from anions to cations, so they compare only between sites with like neighbours, and to about 0.03 electron. In our tests such counts followed large changes of a gradient, but not always those of about 10%.", "At K1, K2, K3 and Sn, a coarser mesh of k-points may change the gradient by up to a quarter, or by 0.04 × 10²¹ V/m² where it is small."]}, "run_times": {"this_property": ["r²SCAN+rVV10 single point with electric field gradients, 2 runs (7 atoms): 27 s (960 k-points) and 33 s (1,920 k-points) on 16 vCPUs (Intel Xeon).", "r²SCAN+rVV10 single point (7 atoms, 450 k-points): 20 s on 16 vCPUs (Intel Xeon).", "Together these used 21 vCPU-minutes."]}}